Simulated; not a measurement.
{"formula": "Ba3SrPt2", "space_group": "C2/m", "property": "Bader charges", "method": {"name": "r²SCAN+rVV10, with Bader's analysis of the density", "program": "our DFT code", "known_error": "In our tests on over 100 crystals, our DFT code's and VASP's mean charges of an element differed by 0.01 e in the median, and by about 0.3 e at most, in perchlorates, where our DFT code's match a calculation with all the electrons."}, "notes": ["Sites are numbered by element in the order of the structure's list, and are given only where an element's atoms differ by 0.05 e or more.", "A Bader charge is not an oxidation state: in a salt it's usually smaller, and in an alloy it also counts how the atoms share the space.", "Our own script averages the atoms' charges, and gives any maximum of the density on a bond between two like atoms of a non-metal or metalloid to those atoms.", "Electrons between the atoms, as in an electride, count as an atom's unless the density has a maximum there.", "The values leave out spin–orbit coupling."], "structure": {"cell": {"a": 19.531, "b": 4.509, "c": 14.825, "beta": 128.19}, "sites": [["Ba", "4i", 0.06, 0, 0.1976], ["Ba", "4i", 0.1852, 0, 0.5523], ["Ba", "4i", 0.3094, 0, 0.9465], ["Sr", "4i", 0.4406, 0, 0.3017], ["Pt", "4i", 0.1238, 0, 0.8707], ["Pt", "4i", 0.375, 0, 0.6245]], "relaxed_in": "r²SCAN+rVV10", "starting_structure": "a calculated one from the Alexandria database"}, "values": {"mean_charges_e": {"Ba": 0.91, "Sr": 0.9, "Pt": -1.82}, "charges_of_unlike_sites_e": {"Ba1": 0.87, "Ba2": 0.98, "Ba3": 0.89, "Pt1": -1.87, "Pt2": -1.77}, "mean_basin_volumes_Å3": {"Ba": 42.4, "Sr": 39.6, "Pt": 44.8}}, "ground_state": {"method": "r²SCAN+rVV10", "program": "our DFT code", "energy_above_hull_meV_per_atom": 14, "magnetic_order": "none"}, "run_times": {"this_property": ["Our DFT code, r²SCAN+rVV10 single point with Bader charges (12 atoms, 225 k-points): 37 s on 16 vCPUs (AMD EPYC)."]}}